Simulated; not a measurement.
{"formula": "OsGe2", "space_group": "C2/m", "property": "Seebeck coefficient against doping and temperature", "of": {"carriers": "holes"}, "method": {"name": "Boltzmann equation at a constant relaxation time, on HSE06's bands with spin–orbit coupling, as our own script fitted them to its levels and r²SCAN's", "program": "The DFT code and BoltzTraP2 26.3.1", "known_error": "In our tests on five undoped semimetals at 300 K, it had the wrong sign in two, and missed the measured coefficients by 8 to 79 μV/K, while it gave another, Fe₂VAl, a false gap of about 1 eV. In later tests with the DFT code on ScAs and WSi₂, whose bands overlap by over 1 eV, it had the right signs, and missed their small coefficients by up to 7 μV/K. In our tests on 16 doped crystals with gaps under 1 eV in r²SCAN, it missed 66 measured coefficients by 20 μV/K in the median, and nine in ten by under 70."}, "notes": ["BoltzTraP2 interpolated the bands from 661 k-points that symmetry leaves distinct, and misses further points near the edges by about 1 meV.", "In an intermetallic compound of a transition metal, HSE06 can make the gap far too wide.", "The undoped values hang on the gap, and the coefficient above all on the assumption that electrons and holes have the same relaxation time.", "Each mass is that of one parabolic band with as many holes and the same conductivity or Seebeck coefficient. Those are of the holes alone, and count the undoped crystal's own among them.", "The values without an axis are for grains of all orientations side by side. In so low a symmetry the axes are the conductivity's principal ones, which are found anew at each doping and temperature.", "While one sign of carrier conducts, the coefficient depends on how the relaxation time changes with energy, and not on its length. The second set of values has scattering in proportion to the density of states, which in doped crystals missed measurements by more, nearly always falling short, and sometimes had the wrong sign.", "Doping only moves the Fermi level in the static crystal's bands, which is crude at 10²¹ per cm³. Phonon drag and polarons are left out, and whether the crystal can be so doped or so heated isn't calculated."], "caution": "Some of these results are doubtful; see the notes after them.", "structure": {"cell": {"a": 8.995, "b": 3.112, "c": 7.711, "beta": 119.2}, "sites": [["Os", "4i", 0.1545, 0, 0.2012], ["Ge", "4i", 0.144, 0, 0.5321], ["Ge", "4i", 0.3987, 0, 0.1085]], "relaxed_in": "r²SCAN", "starting_structure": "a calculated one from the Materials Project"}, "values": {"net_doping_per_cm3": [1e+18, 1e+19, 1e+20, 1e+21], "seebeck_coefficient_microvolt_per_K": {"300 K": [380, 295, 134, 44], "600 K": [110, 193, 219, 81], "900 K": [77, 98, 204, 109]}, "seebeck_coefficient_with_scattering_by_density_of_states_microvolt_per_K": {"300 K": [355, 228, 66, 41], "600 K": [104, 158, 144, 67], "900 K": [65, 80, 149, 90]}, "seebeck_coefficient_by_axis_microvolt_per_K": {"best conducting": {"300 K": [421, 294, 132, 43], "600 K": [218, 265, 221, 79], "900 K": [179, 193, 233, 107]}, "second": {"300 K": [287, 297, 133, 41], "600 K": [-46, 63, 207, 78], "900 K": [-69, -46, 133, 105]}, "third": {"300 K": [197, 310, 154, 59], "600 K": [-118, -1, 234, 101], "900 K": [-94, -70, 134, 130]}}, "conductivity_over_relaxation_time_1e18_per_ohm_m_s": {"300 K": [0.1, 0.77, 6.9, 50], "600 K": [1.3, 1.5, 6.2, 50], "900 K": [4.4, 4.5, 7.2, 48]}, "conductivity_over_relaxation_time_by_axis_1e18_per_ohm_m_s": {"best conducting": {"300 K": [0.23, 1.8, 16, 110], "600 K": [2.3, 3.0, 14, 110], "900 K": [7.9, 8.3, 15, 110]}, "second": {"300 K": [0.06, 0.41, 3.7, 25], "600 K": [0.94, 0.97, 3.3, 24], "900 K": [3.4, 3.3, 4.1, 24]}, "third": {"300 K": [0.021, 0.13, 1.2, 13], "600 K": [0.48, 0.46, 1.4, 14], "900 K": [1.8, 1.8, 2.1, 14]}}, "undoped_seebeck_coefficient_microvolt_per_K": {"300 K": 174, "600 K": 99, "900 K": 74}, "undoped_seebeck_coefficient_with_scattering_by_density_of_states_microvolt_per_K": {"300 K": 256, "600 K": 96, "900 K": 63}, "undoped_seebeck_coefficient_by_axis_microvolt_per_K": {"best conducting": {"300 K": 317, "600 K": 211, "900 K": 177}, "second": {"300 K": -44, "600 K": -58, "900 K": -72}, "third": {"300 K": -191, "600 K": -129, "900 K": -96}}, "undoped_conductivity_over_relaxation_time_1e18_per_ohm_m_s": {"300 K": 0.059, "600 K": 1.2, "900 K": 4.3}, "undoped_conductivity_over_relaxation_time_by_axis_1e18_per_ohm_m_s": {"best conducting": {"300 K": 0.12, "600 K": 2.3, "900 K": 7.8}, "second": {"300 K": 0.044, "600 K": 0.95, "900 K": 3.4}, "third": {"300 K": 0.019, "600 K": 0.48, "900 K": 1.8}}, "undoped_carriers_of_each_sign_per_cm3": {"300 K": 5.1e+17, "600 K": 1.2e+19, "900 K": 4.7e+19}, "fermi_level_below_the_valence_band_top_eV": {"300 K": [-0.08, -0.02, 0.07, 0.25], "600 K": [-0.1, -0.08, 0.02, 0.24], "900 K": [-0.1, -0.09, -0.02, 0.23]}, "conductivity_mass_in_electron_masses": {"300 K": [0.36, 0.37, 0.41, 0.56], "600 K": [0.44, 0.44, 0.46, 0.57], "900 K": [0.5, 0.5, 0.51, 0.58]}, "seebeck_mass_in_electron_masses": {"300 K": [0.98, 0.99, 1.1, 1.5], "600 K": [1.2, 1.2, 1.3, 1.4], "900 K": [1.3, 1.3, 1.3, 1.3]}, "highest_power_factor_over_relaxation_time_1e10_W_per_m_K2_s": {"300 K": 14, "600 K": 40, "900 K": 62}, "doping_at_that_power_factor_per_cm3": {"300 K": 4e+20, "600 K": 4e+20, "900 K": 6e+20}, "seebeck_coefficient_at_that_power_factor_microvolt_per_K": {"300 K": 80, "600 K": 133, "900 K": 145}, "with_a_coefficient_of_at_least_100_microvolt_per_K": {"highest_power_factor_over_relaxation_time_1e10_W_per_m_K2_s": {"300 K": 13}, "doping_at_that_power_factor_per_cm3": {"300 K": 2e+20}, "seebeck_coefficient_at_that_power_factor_microvolt_per_K": {"300 K": 101}}, "gap_of_these_bands_eV": 0.22}, "ground_state": {"method": "r²SCAN", "program": "dft", "energy_above_hull_meV_per_atom": 0, "magnetic_order": "none"}, "notes_on_the_results": {"notes": ["The bands are r²SCAN's, corrected by a fit to HSE06's own levels at 58 k-points. Near the edges the fit misses a point that is left out of it by about 6 meV, on average.", "The bands have a gap of 0.22 eV, against an overlap of 0.07 eV in r²SCAN with spin–orbit coupling. HSE06 was made self-consistent on a thin k-mesh, which can widen a narrow gap by about 0.05 eV.", "Within 0.3 eV of their top, the valence bands have maxima at a point near k = (0, 0.45, 0) (2 valleys). Here k is in the reciprocal axes of the conventional cell. Valleys with a barrier of under 15 meV between them count as one.", "If the real crystal has a gap, even HSE06 may leave it too narrow or closed, since the structure was relaxed without one, which can move the bonds that set it.", "The undoped crystal's own electrons and holes change the coefficient by 10 μV/K or more up to 10¹⁸ per cm³ at 300 K, up to 10¹⁹ at 600 K and up to 10²⁰ at 900 K, and the second set's often at heavier doping and lower temperature too. Those values hang on the gap, and on giving electrons and holes the same relaxation time.", "The highest power factor is sought among the dopings of 10¹⁷ to 10²¹ per cm³ that give the coefficient the carriers' own sign, and leave the Fermi level within 0.5 eV of the gap. At 300 K its coefficient is under 100 μV/K in size, so the carriers' own conduction of heat would leave a poor thermoelectric.", "The remaining notes are on the crystal's structure and ground state.", "The ground state's bands, in r²SCAN, touch or overlap only slightly, and that functional can close a real gap."]}, "run_times": {"this_property": ["r²SCAN+SOC single point with band energies, 8 runs (6 atoms, 675 k-points): from 12 s (bands at 10 k-points) to 23 s (bands at 149 k-points) on 16 vCPUs (AMD EPYC), summing to 2.5 min.", "Gaussian-process model of a hybrid's correction to the bands, 3 runs: 1 s each on 4 vCPUs (Intel Xeon), summing to 3 s.", "HSE06+SOC single point with band energies, 2 runs (6 atoms, 48 k-points, light settings): 39 s (bands at 17 k-points) and 42 s (bands at 22 k-points) on 16 vCPUs (AMD EPYC).", "BoltzTraP2, band interpolation and Boltzmann transport (6 atoms, 3 bands, 661 irreducible k-points): 8 s on 4 vCPUs (Intel Xeon).", "BoltzTraP2, band interpolation and search for valleys (6 atoms, 3 bands, 661 irreducible k-points): 7 s on 4 vCPUs (Intel Xeon).", "Together these used 63 vCPU-minutes."]}}